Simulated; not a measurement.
{"title": "O₂ breaking its O–O bond, on bare cubic TaN(100), distorted", "sort": "an etchant's dissociation", "process": "chemical etching, by neutral molecules or atoms in a vacuum, with no ions, light or solvent", "equation": "the surface + O₂(g) → 2 O (each on 1 Ta)", "notation": "A star marks an atom that is bound to the rest of the solid, a dot a dangling bond, and (g) one molecule or atom in the gas.", "surface": "bare cubic TaN(100), distorted.", "molecules": ["O₂, oxygen"], "series": [{"series": "A molecule breaks one of its bonds on a bare surface (the surface: bare cubic TaN(100), distorted)", "what_changes": "the etchant", "here": "O₂"}, {"series": "A molecule breaks one of its bonds on a bare surface (the etchant: O₂)", "what_changes": "the surface and its site", "here": "bare cubic TaN(100), distorted"}], "method": {"slab": "The slab was cut from the bulk crystal, with 3 atomic layers. The lowest is held at the bulk's places. The best arrangements from annealing with the learned potential PET-MAD-S were at most 0.01 eV lower in DFT. For this record DFT relaxed all but the 32 held atoms of the slab's 96 (Ta₄₈N₄₈), in a periodic cell of 12.41 by 12.41 Å at 90° (1.54 nm²) that is 20 Å high.", "dft": "Plane-wave PAW DFT, with a cutoff of 540 eV (around which the plane waves fade out), a 3×3 mesh of k-points centred on Γ, Gaussian smearing of 0.2 eV and a dipole correction. Each gas is one molecule in a box, at the same cutoff. Structures were converged on r²SCAN+rVV10's own forces, to 0.03 eV/Å unless a doubt says otherwise, by our optimiser, in which a learned potential only chooses the next point. Each energy is then a single point with a search for lower electronic states, magnetic ones included. The values in rev-vdW-DF2 and RPBE are such single points on r²SCAN+rVV10's structures, and not those methods' own minima or saddles. RPBE has no dispersion term, so can put a state that dispersion binds, as it does a large adsorbed molecule, far too high.", "search": "Paths were searched with the potential PET-MAD (PET-MAD-S 1.6, learned from r²SCAN without spin), with D3(BJ) added. From 8 choices of reacting atoms it relaxed 104 poses with the bonds half made, tried to climb from 16 of them to saddles, and drove the bonds from 10 other starts, and found 21 paths, repeats included. The choices were of these sorts: with only O drawn to Ta; with O drawn to Ta and O to N; with O drawn to Ta and O to Ta. 2 of the lowest paths were then tried in DFT. The record gives one that runs downhill from the gas if there is one, and otherwise the lowest, preferring those without side reactions. A lower path, or another reaction altogether, may exist. Any barrier between the gas and the path's start wasn't searched for in DFT. Beside those counts, a second search from 40 new starts, with another learned potential, offered DFT no further path. The lowest product was sought from poses of the whole gas, and then by 358 relaxations in another learned potential, with the fragments set down at random sites or as in like cases' products. DFT relaxed 4 of the forms that those searches gave. The times that are listed leave out those searches' runs on the potentials.", "zero_point_terms": "They are harmonic, from the vibrations of 12 atoms at and around the reacting bonds, with all the others held.", "warnings": "The optimiser's points go through the program's interface for dynamics, which can warn of a trajectory's energy whenever the search jumps to an unrelated structure. A real change of electronic state at a given structure shows against its single point, and is then listed as a doubt."}, "known_errors": ["This sort of step hasn't been checked against measurements. Where 17 saddles from the same search were set against experiments, mostly for small molecules on silicon and metals, r²SCAN+rVV10's energy from the gas was off by 0.38 eV on average (70% of their mean size), and too low in 16. In a related check of 14 measured bonds of H, O, Cl and I atoms to metals, r²SCAN+rVV10 overbound by a mean 12% (28% in the four with a halogen), where RPBE erred by 5%.", "In a random 44 steps with a whole barrier, a harder search from another seed moved that by a mean 0.04 eV (3%), and lowered no highest saddle by over 0.05 eV, but in two it found only a barrier 0.3 or 0.5 eV (5 or 48%) higher. Of eight with a partial or stray path, it lowered one by 1.05 eV (75% of those barriers' mean). Of 11 with no barrier, it gave a saddle in one. ", "Energies are electronic ones, extrapolated to no smearing, with no zero-point, thermal or entropy terms and no spin–orbit coupling. They hold for this slab and coverage, and the slab's size wasn't varied for this case."], "doubts": ["Real cubic TaN has vacancies. This perfect, thin slab distorts, which lifts one top N in four and lowers the energy by about 0.17 eV for each top Ta. That pattern is this cell's, not a measured one, and an adsorbate can change it.", "Some of these results are doubtful; see the notes after them."], "reacting_bonds": {"mechanism_searched": "One O–O bond parts. The halves were drawn towards open atoms of the surface, but are free to end anywhere, or to part further.", "site_and_mechanism": "with O drawn to Ta and O to N", "bonds_to_break": ["O97–O98"], "pairs_that_the_search_drew_together": ["Ta65–O97", "N84–O98"]}, "outcome": "No barrier was found along this path. DFT followed it downhill to the reacted state. It starts 3.92 eV below the reactants apart, with the gas's nearest atom 2.0 Å from one of the surface's. That took a rough scan of the bonds' lengths out of a shallow minimum, which rose by no more than 0.01 eV. The gas can also stay whole, as the adsorbed complex, and the barrier from that is unknown. The lowest product found with the slab much as it was is another form of 2 O (each on 1 Ta). DFT also met a lower product, in which the slab has rebuilt, with its atoms moving by up to 1.3 Å, for a reaction energy of -10.36 eV in r²SCAN+rVV10.", "values": [{"quantity": "barrier from the path's start to its end", "definition": "No saddle was found, in r²SCAN+rVV10. The other methods didn't test that.", "eV": {"r²SCAN+rVV10": 0.0}}, {"quantity": "adsorption energy", "definition": "The energy of the adsorbed complex less that of the reactants apart. It's negative where the gas binds, before it reacts. Only places near the reacting sites were searched.", "eV": {"r²SCAN+rVV10": -4.08, "rev-vdW-DF2": -3.93, "RPBE": -3.23}, "agreement": "The slab's 2 methods with dispersion agree on the sign, and span 0.15 eV, or 4% of r²SCAN+rVV10's value. RPBE, without dispersion, has the same sign as r²SCAN+rVV10.", "zero_point_term_to_add_eV": {"r²SCAN+rVV10": 0.07}}, {"quantity": "reaction energy", "definition": "The energy of the path's end less that of the reactants apart. It's negative where the step releases energy. The product is the minimum in which this path ends, and may not be the lowest.", "eV": {"r²SCAN+rVV10": -8.49, "rev-vdW-DF2": -7.87, "RPBE": -7.38}, "agreement": "The slab's 2 methods with dispersion agree on the sign, and span 0.62 eV, or 7% of r²SCAN+rVV10's value. RPBE, without dispersion, has the same sign as r²SCAN+rVV10.", "zero_point_term_to_add_eV": {"r²SCAN+rVV10": 0.07}}, {"quantity": "reaction energy to the lowest product found", "definition": "The energy of the same bond's splitting, to the lowest product of a separate search over sites and conformers, which a learned potential proposed and DFT relaxed. No path to that product was calculated. This case's series take this value. In it O97 is bonded to Ta68; O98 is bonded to Ta77.", "eV": {"r²SCAN+rVV10": -8.77, "rev-vdW-DF2": -8.25, "RPBE": -7.87}, "agreement": "The slab's 2 methods with dispersion agree on the sign, and span 0.52 eV, or 6% of r²SCAN+rVV10's value. RPBE, without dispersion, has the same sign as r²SCAN+rVV10."}], "notes": ["In rev-vdW-DF2 the atoms' moments differ much from r²SCAN+rVV10's in the surface before the step, the path's end and the adsorbed complex.", "In RPBE the atoms' moments differ much from r²SCAN+rVV10's in the surface before the step, the path's end and the adsorbed complex."], "states": {"about": "All of these are r²SCAN+rVV10's, unless a key names another method. An atom's number is its place in the cell, and a bonded neighbour is any atom within about 1.3 times the sum of the covalent radii, which at a saddle can be a mere contact. Energies count from the surface before the step, with any arriving gas far away. Stiff vibrations are the harmonic ones above 1300 cm⁻¹, of the atoms around the reacting bonds alone. Atoms' moments are Hirshfeld's. Where a molecule has no bound empty level, its LUMO is a state of its box. A d band's centre is taken from 10 eV below the Fermi level to 5 eV above. The dipole is the whole cell's, and is positive where its positive end is on top.", "in_order": [{"state": "the surface before the step", "is": "a minimum", "bonded_neighbours_Å": {"Ta65": "N49 2.13, N81 2.15, N84 2.21, N93 2.26, N96 2.31", "N84": "Ta72 2.19, Ta69 2.19, Ta68 2.21, Ta65 2.21, Ta37 2.36"}, "bader_charges_e": {"Ta65": 1.81, "N84": -1.76}, "moments_muB": {"cell": 0.12, "Ta65": 0.01, "N84": 0.0}, "work_function_eV": 3.34, "d_band_centres_from_the_fermi_level_eV": {"Ta65": -0.02}, "dipole_e_Å": 0.33}, {"state": "the arriving gas", "is": "a molecule of O₂", "lengths_Å": {"O97–O98": 1.21}, "stiff_vibrations_per_cm": [1627], "bonded_neighbours_Å": {"O97": "O98 1.21", "O98": "O97 1.21"}, "bader_charges_e": {"O97": 0.0, "O98": 0.0}, "moments_muB": {"molecule": 2.0, "O97": 1.0, "O98": 1.0}, "homo_lumo_gap_eV": {"r²SCAN+rVV10": 3.44}}, {"state": "the adsorbed complex", "is": "a minimum off the path, the lowest that was found with the gas whole, which may lie at another site", "energy_eV": -4.08, "lengths_Å": {"O97–O98": 1.46, "O97–Ta65": 1.98, "O98–Ta68": 1.98}, "bonded_neighbours_Å": {"Ta65": "O97 1.98, N84 2.20, N81 2.22, N96 2.23, N49 2.36, N93 2.36", "Ta68": "O98 1.98, N84 2.19, N83 2.23, N96 2.23, N52 2.36, N95 2.36", "O97": "O98 1.46, Ta65 1.98", "O98": "O97 1.46, Ta68 1.98"}, "bader_charges_e": {"Ta65": 2.1, "Ta68": 2.1, "O97": -0.59, "O98": -0.59, "sum over the atoms from the gas": -1.18}, "moments_muB": {"cell": -0.83, "Ta65": 0.0, "Ta68": 0.0, "O97": 0.0, "O98": 0.0}, "work_function_eV": 3.81, "dipole_e_Å": -0.03, "other_bonds_since_the_reactants": "Ta68–O98 formed"}, {"state": "the path's start", "is": "a minimum", "energy_eV": -3.92, "lengths_Å": {"O97–O98": 1.47, "Ta65–O97": 1.98, "N84–O98": 2.7}, "other_bonds_since_the_reactants": "Ta69–O98 formed"}, {"state": "the path's end", "is": "a minimum", "energy_eV": -8.49, "lengths_Å": {"O97–O98": 3.29, "Ta65–O97": 1.72, "N84–O98": 3.13}, "bonded_neighbours_Å": {"Ta65": "O97 1.72, N96 2.22, N81 2.23, N93 2.23, N84 2.24, N49 2.67", "N84": "Ta69 2.23, Ta65 2.24, Ta37 2.25, Ta68 2.25, Ta72 2.27", "O97": "Ta65 1.72", "O98": "Ta69 1.72"}, "bader_charges_e": {"Ta65": 2.47, "N84": -1.81, "O97": -0.96, "O98": -0.96, "sum over the atoms from the gas": -1.92}, "moments_muB": {"cell": 0.41, "Ta65": 0.0, "N84": 0.0, "O97": 0.0, "O98": 0.0}, "work_function_eV": 4.09, "dipole_e_Å": -0.29, "other_bonds_since_the_reactants": "Ta69–O98 formed, and N49–Ta65 and N53–Ta69 parted"}]}, "structures": {"about": "Positions in Å of the reacting groups and the atoms that hold them, with the vacuum along +z. The minima and saddles are r²SCAN+rVV10's. The slab is periodic in its plane, so two bonded atoms may be printed a cell apart.", "the path's start": "Ta37 6.21 3.32 8.13; N49 4.44 4.67 8.09; Ta65 4.77 4.67 10.40; Ta68 4.53 1.54 10.18; Ta69 7.67 4.66 10.41; Ta72 7.84 1.45 10.20; N81 6.20 6.33 10.28; N84 6.21 2.98 10.26; N93 3.17 6.24 10.60; N96 3.08 3.12 10.49; O97 5.48 4.66 12.25; O98 6.94 4.65 12.25", "the path's end": "Ta37 6.20 3.33 8.10; N49 4.47 4.66 8.14; Ta65 4.64 4.67 10.81; Ta68 4.62 1.56 10.16; Ta69 7.78 4.66 10.81; Ta72 7.69 1.44 10.17; N81 6.20 6.18 10.33; N84 6.21 3.14 10.35; N93 3.09 6.21 10.32; N96 3.11 3.12 10.40; O97 4.57 4.71 12.53; O98 7.86 4.66 12.53"}, "notes_on_the_results": {"doubts": ["The program warned of the electronic state or energy of the lowest product (changed order)."]}, "run_times": ["search for the step's paths with the learned potential PET-MAD and D3(BJ) (98 atoms): 753 s on 16 vCPUs (AMD EPYC).", "starts for a second search with the learned potential PET-MAD and D3(BJ) (98 atoms): 235 s on 8 vCPUs (AMD EPYC).", "searches for saddles and their ends with a learned potential, and not DFT (98 atoms): 67 s on one shared H100.", "r²SCAN+rVV10 relaxation, with the learned potential PET-MAD choosing the steps (96 atoms): 548 s on 16 vCPUs (AMD EPYC).", "r²SCAN+rVV10 single point, with a search for lower electronic states (96 atoms): 9,412 s on 16 vCPUs (AMD EPYC).", "r²SCAN+rVV10 relaxation of a molecule in the DFT code, with the learned potential PET-MAD choosing the steps (2 atoms): 62 s on 8 vCPUs (AMD EPYC).", "r²SCAN+rVV10 single point of a molecule in the DFT code, with a search for lower electronic states (2 atoms): 50 s on 8 vCPUs (AMD EPYC).", "r²SCAN+rVV10 search for saddles and their ends in the DFT code, with the learned potential PET-MAD choosing the steps (98 atoms): 13,940 s on 32 vCPUs (AMD EPYC).", "r²SCAN+rVV10 single point, with a search for lower electronic states, 9 runs (98 atoms): 1,323 to 5,099 s each on 32 vCPUs (AMD EPYC, AMD EPYC 9755, Intel Xeon, Intel Xeon 6975P-C).", "r²SCAN+rVV10 relaxation, with the learned potential PET-MAD choosing the steps, 7 runs (98 atoms): 2,710 to 7,084 s each on 32 vCPUs (AMD EPYC 9755, Intel Xeon, Intel Xeon 6975P-C).", "rev-vdW-DF2 single point, with a search for lower electronic states, 2 runs (96 to 98 atoms): 461 to 679 s each on 32 vCPUs (Intel Xeon, Intel Xeon 6975P-C).", "RPBE single point, with a search for lower electronic states, 2 runs (96 to 98 atoms): 511 to 1,383 s each on 32 vCPUs (AMD EPYC, AMD EPYC 9755).", "rev-vdW-DF2 single point of a molecule in the DFT code, with a search for lower electronic states (2 atoms): 35 s on 8 vCPUs (Intel Xeon).", "RPBE single point of a molecule in the DFT code, with a search for lower electronic states (2 atoms): 17 s on 8 vCPUs (Intel Xeon).", "rev-vdW-DF2 single points on 2 structures in the DFT code, with a search for lower electronic states (98 atoms): 1,050 s on 32 vCPUs (AMD EPYC).", "RPBE single points on 2 structures in the DFT code, with a search for lower electronic states (98 atoms): 1,644 s on 32 vCPUs (AMD EPYC).", "r²SCAN+rVV10 force constants by finite differences in the DFT code, 2 runs (98 atoms): 6,223 to 10,127 s each on 32 vCPUs (AMD EPYC, AMD EPYC 9755).", "r²SCAN+rVV10 force constants by finite differences in the DFT code (2 atoms): 119 s on 8 vCPUs (Intel Xeon).", "r²SCAN+rVV10 force constants by finite differences in the DFT code (96 atoms): 5,130 s on 16 vCPUs (Intel Xeon 6975P-C)."]}